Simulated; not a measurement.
{"formula": "ZnCr3(SO4)6", "space_group": "R3", "property": "magnetic ground state among collinear orders", "method": {"name": "r²SCAN", "program": "dft", "known_error": "On oxides and halides that come out as metals without a U in our tests, it told rightly whether a magnet has a net moment or is an antiferromagnet in 25 of 44, and gave moments to 32 of 38 that have no magnetic order. Its competing phases and elements may have used any of our builds. Put on one zero, their energies agreed within 0.13 meV per atom in nine of ten, but about one magnetic run in fifty ended in another state."}, "notes": ["The moments are spins alone, and a site's is that within a sphere whose radius is about 0.4 of its atom's shortest bond.", "A label such as Cr1 counts that element's sites, in the structure's order.", "The polarisation is averaged over about 0.1 eV.", "Without a U, r²SCAN can turn an insulating oxide or halide with moments into a metal.", "r²SCAN can give a metal moments that are too large, or that the real one lacks, and can choose the wrong order."], "caution": "Some of these results are doubtful; see the notes after them.", "values": {"magnetic_order": "ferromagnetic", "kind_of_order_is_decided_in_this_method": true, "net_moment_μB_per_formula_unit": 8.0, "magnetisation_T": 0.22, "site_moments_μB": {"Cr1": 2.35, "Cr2": 2.17, "Cr3": 2.16}, "spin_polarisation_at_fermi_level_percent": 100, "whole_band_gap_of_the_insulating_spin_eV": 3.58, "list_of_orders": [{"order": "parallel spins", "energy_meV_per_magnetic_atom": 0}, {"order": "spins opposed in none of the Cr2–Cr3 pairs at 4.55 Å, 1/3 of the Cr1–Cr2 pairs at 4.81 Å, 1/3 of the Cr2–Cr3 pairs at 5.48 Å and 1/3 of the Cr1–Cr3 pairs at 6.06 Å", "energy_meV_per_magnetic_atom": 7.8}, {"order": "spins opposed in none of the Cr2–Cr3 pairs at 4.55 Å, none of the Cr1–Cr2 pairs at 4.81 Å, all of the Cr2–Cr3 pairs at 5.48 Å and all of the Cr1–Cr3 pairs at 6.06 Å", "energy_meV_per_magnetic_atom": 8.9}, {"order": "spins opposed in all of the Cr2–Cr3 pairs at 4.55 Å, none of the Cr1–Cr2 pairs at 4.81 Å, none of the Cr2–Cr3 pairs at 5.48 Å and none of the Cr1–Cr3 pairs at 6.06 Å", "energy_meV_per_magnetic_atom": 25}]}, "structure": {"cell": {"a": 8.151, "c": 22.067}, "sites": [["Zn", "3a", 0, 0, -0.002], ["Cr", "3a", 0, 0, 0.2072], ["Cr", "3a", 0, 0, 0.4945], ["Cr", "3a", 0, 0, 0.7009], ["S", "9b", 0.0013, 0.7103, 0.1007], ["S", "9b", 0.0534, 0.3782, 0.2681], ["O", "9b", 0.0459, 0.8318, 0.4442], ["O", "9b", 0.084, 0.8593, 0.751], ["O", "9b", 0.0872, 0.8525, 0.0535], ["O", "9b", 0.1425, 0.6863, 0.8251], ["O", "9b", 0.1503, 0.4622, 0.2103], ["O", "9b", 0.1616, 0.4673, 0.9299], ["O", "9b", 0.1853, 0.4255, 0.6132], ["O", "9b", 0.1982, 0.4437, 0.3175]], "relaxed_in": "r²SCAN", "starting_structure": "a calculated one from the Materials Project"}, "ground_state": {"method": "r²SCAN", "program": "dft", "energy_above_hull_meV_per_atom": 12}, "notes_on_the_results": {"notes": ["By their coarse meshes of k-points, the list's energies can be several meV off.", "This is the lowest state found from 22 collinear starts. The list's distances and energies, per Cr, are from rougher runs with fewer k-points, on the structure relaxed from parallel spins. An order that turns over less often, as with two layers up and two down, or unevenly, as with one spin in four, lies closer to parallel spins, at +7.8 meV per Cr in the rougher runs, but isn't counted as the best other state. The list leaves out further states, from +9.3 up.", "The ground state's Fermi level lies about 0.1 eV below a gap of about 2.5 eV, with 1 hole between them for every 34 atoms. A functional without exact exchange, or a high symmetry, can spread out a carrier that the real crystal traps. It is a half-metal, with its gap in the minority spin."]}}